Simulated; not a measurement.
{"formula": "MoP4", "space_group": "C2/c", "property": "Seebeck coefficient against doping and temperature", "of": {"carriers": "electrons"}, "method": {"name": "Boltzmann equation at a constant relaxation time, on r²SCAN's bands with spin–orbit coupling", "program": "The DFT code and BoltzTraP2 26.3.1", "known_error": "In our tests on six undoped semimetals at 300 K, it had the wrong sign in four, and missed the measured coefficients by 9 to 177 μV/K. In later tests with the DFT code on ScAs and WSi₂, whose bands overlap by over 1 eV, it had the right signs, and missed their small coefficients by up to 7 μV/K. Our only test on a doped crystal whose bands overlap by over 0.1 eV in r²SCAN was Cu₃SbSe₄, which is really a semiconductor, and there it missed measured coefficients by up to 340 μV/K."}, "notes": ["BoltzTraP2 interpolated the bands from 597 k-points that symmetry leaves distinct, and misses further points near the edges by about 2 meV.", "Each mass is that of one parabolic band with as many electrons and the same conductivity or Seebeck coefficient. Those are of the electrons alone, and count the undoped crystal's own among them.", "The values without an axis are for grains of all orientations side by side. In so low a symmetry the axes are the conductivity's principal ones, which are found anew at each doping and temperature.", "While one sign of carrier conducts, the coefficient depends on how the relaxation time changes with energy, and not on its length. The second set of values has scattering in proportion to the density of states, which in doped crystals missed measurements by more, nearly always falling short, and sometimes had the wrong sign. Among undoped semimetals it had the measured sign in CoSi, NbP, NbAs, TaAs and ScAs, but on r²SCAN's bands not in Fe₂VAl.", "Doping only moves the Fermi level in the static crystal's bands, which is crude at 10²¹ per cm³. Phonon drag and polarons are left out, and whether the crystal can be so doped or so heated isn't calculated.", "The remaining notes are on the crystal's structure and ground state.", "The measured crystal that matches it was made under high pressure, and may be only metastable at normal pressure."], "caution": "Some of these results are doubtful; see the notes after them.", "structure": {"cell": {"a": 5.324, "b": 11.167, "c": 5.861, "beta": 110.8}, "sites": [["Mo", "4e", 0, 0.0595, 0.25], ["P", "8f", 0.222, 0.2769, 0.811], ["P", "8f", 0.2207, 0.4064, 0.3164]], "relaxed_in": "r²SCAN", "starting_structure": "a measured one from the Crystallography Open Database"}, "values": {"net_doping_per_cm3": [1e+18, 1e+19, 1e+20, 1e+21], "seebeck_coefficient_microvolt_per_K": {"300 K": [-15, -16, -26, -32], "600 K": [-19, -20, -35, -60], "900 K": [-17, -18, -32, -76]}, "seebeck_coefficient_with_scattering_by_density_of_states_microvolt_per_K": {"300 K": [12, 11, 6, -17], "600 K": [24, 24, 17, -16], "900 K": [32, 31, 27, -4]}, "seebeck_coefficient_by_axis_microvolt_per_K": {"best conducting": {"300 K": [18, -25, -36, -38], "600 K": [52, 51, -69, -69], "900 K": [76, 75, -82, -92]}, "second": {"300 K": [-24, 17, 9, -34], "600 K": [-52, -53, 41, -66], "900 K": [-62, -64, 68, -86]}, "third": {"300 K": [-47, -48, -52, -9], "600 K": [-75, -75, -78, -19], "900 K": [-90, -90, -88, -10]}}, "conductivity_over_relaxation_time_1e18_per_ohm_m_s": {"300 K": [18, 19, 20, 46], "600 K": [22, 22, 23, 45], "900 K": [26, 26, 27, 44]}, "conductivity_over_relaxation_time_by_axis_1e18_per_ohm_m_s": {"best conducting": {"300 K": [21, 21, 23, 68], "600 K": [25, 24, 26, 65], "900 K": [31, 30, 29, 62]}, "second": {"300 K": [20, 20, 20, 51], "600 K": [23, 23, 23, 49], "900 K": [27, 27, 28, 48]}, "third": {"300 K": [14, 15, 17, 20], "600 K": [18, 18, 20, 21], "900 K": [22, 22, 24, 23]}}, "undoped_seebeck_coefficient_microvolt_per_K": {"300 K": -14, "600 K": -19, "900 K": -16}, "undoped_seebeck_coefficient_with_scattering_by_density_of_states_microvolt_per_K": {"300 K": 12, "600 K": 24, "900 K": 32}, "undoped_seebeck_coefficient_by_axis_microvolt_per_K": {"best conducting": {"300 K": 18, "600 K": 52, "900 K": 76}, "second": {"300 K": -24, "600 K": -51, "900 K": -62}, "third": {"300 K": -47, "600 K": -75, "900 K": -90}}, "undoped_conductivity_over_relaxation_time_1e18_per_ohm_m_s": {"300 K": 18, "600 K": 22, "900 K": 26}, "undoped_conductivity_over_relaxation_time_by_axis_1e18_per_ohm_m_s": {"best conducting": {"300 K": 21, "600 K": 25, "900 K": 31}, "second": {"300 K": 20, "600 K": 23, "900 K": 27}, "third": {"300 K": 14, "600 K": 18, "900 K": 22}}, "undoped_carriers_of_each_sign_per_cm3": {"300 K": 1.2e+20, "600 K": 1.7e+20, "900 K": 2.4e+20}, "fermi_level_above_the_conduction_band_bottom_eV": {"300 K": [0.1, 0.1, 0.12, 0.29], "600 K": [0.09, 0.09, 0.11, 0.28], "900 K": [0.07, 0.07, 0.1, 0.26]}, "conductivity_mass_in_electron_masses": {"300 K": [0.38, 0.39, 0.4, 0.61], "600 K": [0.46, 0.46, 0.47, 0.65], "900 K": [0.54, 0.55, 0.56, 0.71]}, "seebeck_mass_in_electron_masses": {"300 K": [0.96, 0.96, 1.0, 1.1], "600 K": [1.1, 1.1, 1.1, 1.2], "900 K": [1.1, 1.1, 1.1, 1.2]}, "highest_power_factor_over_relaxation_time_1e10_W_per_m_K2_s": {"300 K": 5.4, "600 K": 16, "900 K": 25}, "doping_at_that_power_factor_per_cm3": {"300 K": 7e+20, "600 K": 1e+21, "900 K": 1e+21}, "seebeck_coefficient_at_that_power_factor_microvolt_per_K": {"300 K": -39, "600 K": -60, "900 K": -76}, "overlap_of_these_bands_eV": 0.23}, "ground_state": {"method": "r²SCAN", "program": "dft", "energy_above_hull_meV_per_atom": 0, "magnetic_order": "none"}, "notes_on_the_results": {"notes": ["The undoped crystal's own electrons and holes change the coefficient by 10 μV/K or more up to 10²⁰ per cm³ at 300 K, up to 10²⁰ at 600 K and up to 10²¹ at 900 K, and the second set's often at heavier doping and lower temperature too. Those values hang on the overlap, and on giving electrons and holes the same relaxation time. r²SCAN can close a real gap. HSE06 gives these bands a gap of 0.03 eV.", "The bands have an overlap of 0.23 eV, against an overlap of 0.23 eV without spin–orbit coupling. A narrow gap or an overlap can change much with the method, and these results with it.", "Within 0.3 eV of their bottom, the conduction bands have minima at a point near k = (0.57, 0, −0.03) (2 valleys) and at a point near k = (0, 0.24, 0) (2 valleys, 0.02 eV higher). Here k is in the reciprocal axes of the conventional cell. Valleys with a barrier of under 15 meV between them count as one.", "If the real crystal has a gap, even HSE06 may leave it too narrow or closed, since the structure was relaxed without one, which can move the bonds that set it.", "The undoped values hang on the overlap, and the coefficient above all on the assumption that electrons and holes have the same relaxation time. At 300, 600 and 900 K the two sets disagree even in its sign, so the bands alone don't settle it.", "The highest power factor is sought among the dopings of 10¹⁷ to 10²¹ per cm³ that give the coefficient the carriers' own sign, and leave the Fermi level within 0.5 eV of the overlap. At 600 and 900 K it is still rising at one of those limits. At 300, 600 and 900 K its coefficient is under 100 μV/K in size, so the carriers' own conduction of heat would leave a poor thermoelectric."]}, "run_times": {"this_property": ["r²SCAN+SOC single point with band energies, 3 runs (10 atoms, 420 k-points): from 21 s (bands at 78 k-points) to 40 s (bands at 295 k-points) on 16 vCPUs (AMD EPYC), summing to 99 s.", "BoltzTraP2, band interpolation and Boltzmann transport (10 atoms, 8 bands, 597 irreducible k-points): 6 s on 4 vCPUs (AMD EPYC).", "BoltzTraP2, band interpolation and search for valleys (10 atoms, 8 bands, 597 irreducible k-points): 4 s on 4 vCPUs (AMD EPYC).", "Together these used 27 vCPU-minutes."]}}